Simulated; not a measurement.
{"formula": "BaGeMoO6", "space_group": "P312", "property": "effective masses", "method": {"name": "r²SCAN without spin–orbit coupling or phonons, as the bare bands' conductivity masses, averaged over each edge's carriers at 300 K", "program": "The DFT code and BoltzTraP2 26.3.1", "known_error": "In our tests against HSE06 with spin–orbit coupling, r²SCAN's mean masses were 8% off for the electrons of 12 semiconductors and 13% off for the holes of nine, which were mostly too light."}, "notes": ["A carrier's mass is the harmonic mean over directions.", "The distance to the next band is the least at one k-point, among the states within 0.1 eV of the edge.", "The remaining notes are on the crystal's structure and ground state.", "The gap in r²SCAN is typically 20 to 30% too narrow, by our tests."], "structure": {"cell": {"a": 5.135, "c": 5.71}, "sites": [["Ba", "1a", 0, 0, 0], ["Ge", "1d", "1/3", "2/3", 0.5], ["Mo", "1f", "2/3", "1/3", 0.5], ["O", "6l", 0.003, 0.3997, 0.3106]], "relaxed_in": "r²SCAN", "starting_structure": "a calculated one from the Alexandria database"}, "values": {"electron_mass_mₑ": 0.98, "electron_masses_by_direction_mₑ": {"in the ab plane": 0.71, "along c": 3.9}, "electron_density_of_states_mass_mₑ": 1.2, "effective_density_of_conduction_states_at_300_K_per_cm3": 3.2e+19, "conduction_bottom_at": "Γ", "distance_to_the_next_conduction_band_eV": 1.2, "hole_mass_mₑ": 2.5, "hole_masses_by_direction_mₑ": {"in the ab plane": 4.5, "along c": 1.4}, "hole_density_of_states_mass_mₑ": 3.7, "effective_density_of_valence_states_at_300_K_per_cm3": 1.8e+20, "valence_top_at": "Γ", "distance_to_the_next_valence_band_eV": 0.25}, "ground_state": {"method": "r²SCAN", "program": "dft", "energy_above_hull_meV_per_atom": 130, "magnetic_order": "none"}, "run_times": {"this_property": ["r²SCAN single point with band energies, 3 runs (9 atoms, 81 k-points): from 16 s (bands at 46 k-points) to 28 s (bands at 153 k-points) on 4 vCPUs (Intel Xeon), summing to 61 s.", "r²SCAN single point with band energies, 2 runs (9 atoms, 81 k-points, bands at 320 k-points): 13 to 16 s each on 16 vCPUs (Intel Xeon).", "BoltzTraP2, band interpolation and Boltzmann transport (9 atoms, 5 bands, 232 irreducible k-points): 9 s on 4 vCPUs (AMD EPYC).", "Together these used 12 vCPU-minutes."]}}